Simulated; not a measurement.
{"formula": "Ti2Zn", "space_group": "I4/mmm", "property": "shifts of the vibrations at Γ with pressure", "method": {"name": "harmonic modes at Γ, from force constants by perturbation theory in r²SCAN, in cells with 2% less and more volume, with the shape and atoms relaxed", "program": "The DFT code, with our own scripts for the modes and their slopes", "known_error": "In our only test on a metal, Sb, the slope was nearly twice the measured one, while in 14 insulators without moments, half of 62 measured slopes, all under 10 cm⁻¹ per GPa, were met within 0.4."}, "notes": ["A Grüneisen parameter is −d ln ν/d ln V, and a slope is that times the frequency over the bulk modulus, both at zero pressure and 0 K.", "In our tests on 20 non-magnetic metals in r²SCAN, 1.5 times the k-points along each axis changed the highest line's Grüneisen parameter by 3% or less in 18, and by 10 and 14% in the other two.", "In our tests, two codes' Grüneisen parameters differed by up to 0.15 for lines above 170 cm⁻¹, and mostly by up to 0.4 for those from 90 to 150, and none under 90 was compared.", "The k-points can move a metal's low modes far: in our tests a denser mesh raised one by half in one metal, and made a large imaginary one real in another."], "caution": "Some of these results are doubtful; see the notes after them.", "values": {"highest_mode_slope_cm-1_per_GPa": 3.0, "highest_mode_gruneisen_parameter": 1.28, "least_gruneisen_parameter_of_modes_from_50_cm-1": 1.02, "modes": [{"frequency_cm-1": 195, "symmetry": "Eu", "allowed_in": "infrared", "gruneisen_parameter": 1.64, "slope_cm-1_per_GPa": 2.6, "kinetic_energy_and_motion": "Zn 59%, Ti 41%"}, {"frequency_cm-1": 206, "symmetry": "A2u", "allowed_in": "infrared", "gruneisen_parameter": 1.83, "slope_cm-1_per_GPa": 3.1, "kinetic_energy_and_motion": "Zn 59%, Ti 41%"}, {"frequency_cm-1": 246, "symmetry": "Eg", "allowed_in": "Raman", "gruneisen_parameter": 1.02, "slope_cm-1_per_GPa": 2.0, "kinetic_energy_and_motion": "Ti 100%"}, {"frequency_cm-1": 287, "symmetry": "A1g", "allowed_in": "Raman", "gruneisen_parameter": 1.28, "slope_cm-1_per_GPa": 3.0, "kinetic_energy_and_motion": "Ti 100%"}], "bulk_modulus_GPa": 122, "percent_change_of_axes_for_1_percent_of_volume": {"a": 0.33, "c": 0.34}}, "structure": {"cell": {"a": 3.023, "c": 10.554}, "sites": [["Ti", "4e", 0, 0, 0.3364], ["Zn", "2a", 0, 0, 0]], "relaxed_in": "r²SCAN", "starting_structure": "a calculated one from the Materials Project"}, "ground_state": {"method": "r²SCAN", "program": "dft", "energy_above_hull_meV_per_atom": 0, "magnetic_order": "none"}, "notes_on_the_results": {"notes": ["If it's really a metal, free electrons largely hide the infrared lines.", "A separate calculation of its harmonic spectrum, by frozen waves, found no imaginary mode at its own wavevectors."]}, "run_times": {"this_property": ["r²SCAN relaxation in a fixed cell, 7 runs (3 atoms, 4,608 k-points): from 6 s (1 step) to 10 s (3 steps) on 16 vCPUs, summing to 54 s.", "r²SCAN DFPT Γ-point phonons with their ground state, 3 runs (3 atoms, 4,096 k-points): 6.0 to 6.9 min each on 16 vCPUs (AMD EPYC), summing to 19 min.", "Together these used 5.3 vCPU-hours."]}}